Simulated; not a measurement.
{"formula": "Y3MgAg2", "space_group": "P4/mmm", "property": "optical response and colour of a metal", "method": {"name": "r²SCAN", "program": "dft", "known_error": "In our tests on 21 metals, its reflectance near 633 nm missed the measured one by 4 percentage points in the median, but by 19 to 28 in copper, TiN and AuAl₂, and in an earlier test by 38 in VN."}, "notes": ["The spectrum is that of independent particles, without local fields or spin–orbit coupling. The free electrons' damping isn't calculated, but taken as 0.1 eV. The transitions between bands are smeared by 0.1 eV, and their lifetimes, which would smooth peaks and dips, are left out.", "A reflectance is a flat surface's at normal incidence, and the colour is that of its mirror reflection in daylight. They and ε are means over polarisations. The film is free-standing and has that mean ε, and the sunlight is AM1.5G. The sphere is far smaller than the wavelength, and a value for a range is a mean over photon energy.", "r²SCAN puts the filled d bands of Ag too high, so any transitions from them begin too low, in a true metal by some tenths of an eV.", "The lowest plasmon is taken as the first energy at which ε₁ rises through zero with an ε₂ under 2, or under 5 if that zero is sharp. The strongest peak of energy loss can lie far higher. Over 8 eV ε₁ often grazes zero, so the plasmon can be many eV wide, and another zero could have counted. Its energy hasn't been tested against measurement."], "values": {"unscreened_plasma_energy_of_free_electrons_eV": 3.84, "least_unscreened_plasma_energy_over_polarisations_eV": 3.57, "polarisation_of_plasmon_and_onset": "none, as they are those of the mean ε", "lowest_plasmon_eV": 11.22, "interband_onset_eV": null, "reflectance_percent": {"450 nm": 45, "550 nm": 49, "633 nm": 52, "650 nm": 52}, "permittivity_at_633_nm": {"ε1": -3.4, "ε2": 12}, "interband_ε2": {"0.5 eV": 64, "0.75 eV": 46, "1 eV": 25, "1.25 eV": 16, "1.5 eV": 14, "2 eV": 11, "3 eV": 6.7, "5 eV": 4.2}, "plasmonic_quality_−ε1/ε2_at_633_nm": 0.29, "colour_CIELAB": {"L*": 76, "a*": 0, "b*": 5, "C*": 5}, "sunlight_absorbed_by_an_opaque_piece_percent": 41, "daylight_through_a_10_nm_film_percent": 39, "width_of_hyperbolic_range_eV": 0.0, "absorption_of_a_small_sphere_in_water_um2_per_um3": {"400 to 700 nm": 28, "700 to 1350 nm": 8.1}, "mean_interband_ε2_from_800_to_2500_nm": 30}, "structure": {"cell": {"a": 3.652, "c": 11.309}, "sites": [["Y", "1a", 0, 0, 0], ["Y", "2g", 0, 0, 0.3173], ["Mg", "1d", 0.5, 0.5, 0.5], ["Ag", "2h", 0.5, 0.5, 0.165]], "relaxed_in": "r²SCAN", "starting_structure": "a calculated one from the Alexandria database"}, "ground_state": {"method": "r²SCAN", "program": "dft", "energy_above_hull_meV_per_atom": 9, "magnetic_order": "none"}, "notes_on_the_results": {"notes": ["The free electrons' plasma energy is 3.84 eV (4.0 across c and 3.6 along c). The mean ε₁ first rises through zero at 3.48 eV, but with an ε₂ of 6.0 that is too damped to count as a plasmon. The lowest zero that is sharp, or has little loss, is the plasmon at 11.22 eV.", "Up to 8 eV, the mean ε₂ of the transitions between bands has a local peak of 6.7 at 5.8 eV. It is already over 1 at 0.3 eV, the lowest energy that is looked at, so no onset is given. A clear window, in which it stays under 1 just above the plasmon, is looked for only where the plasmon lies under 5 eV.", "At 633 nm, depending on the polarisation, it reflects 49% across c and 57% along c, a contrast of 8 points.", "Between 0.5 and 5 eV, a small sphere of it in water absorbs with its most prominent peak at 4.84 eV, where its cross-section for each volume is 85 μm² per μm³ and ε is −1.1 + 4.5i for the polarisation that absorbs most. The sphere's plasmon needs ε₁ near −3.5 and a small ε₂.", "From 4.08 eV to 4.37 eV, ε₁ is negative for one polarisation and positive for another, and that is the widest of several such stretches. But to count as hyperbolic it has to be larger in size than ε₂ in both, and no such range is 0.05 eV wide. Within that stretch it comes nearest at 4.30 eV, where ε is −0.63 + 7.1i across c and 0.56 + 7.0i along c."]}, "run_times": {"this_property": ["r²SCAN single point with independent-particle optics (6 atoms, 392 k-points, 101 bands, k·p interpolation between the k-points): 47 s on 4 vCPUs (AMD EPYC)."]}}